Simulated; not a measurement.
{"formula": "CaLaNi2", "space_group": "Amm2", "property": "orbital make-up of the electronic states", "method": {"name": "r²SCAN, with Löwdin's projections of the states", "program": "our DFT code", "known_error": "In our tests on 61 crystals, our DFT code and VASP agreed within 0.05 eV on a centre and 1 point on a share nine times in ten, but another choice of orbitals often changes a share by 10 to 60% of itself, and typically moves a centre by 0.1 eV, or by 0.3 for an early metal's d and 0.7 for a metal's p."}, "notes": ["Our DFT code projects the states on free atoms' orbitals, made orthogonal by Löwdin's method, and our own script averages over energy, so counts and shares are approximate.", "A shell's centre is the mean energy of the middle 80% of its filled states, over all its element's atoms, and its marks are the means around their 10% and 90% points. Its count includes its share of the bonds, so a formally empty shell has one too.", "Energies are from the Fermi level, and states are counted down to −12 eV, or −17 for La 5d. A shell may have gaps between its marks, so its centre is a mean and needn't be a level. Weight in a distant band can pull a mark far out, and the centre too.", "Densities of states are of both spins, and are converged to about 5%, except beside narrow peaks and in dips. Those at the Fermi level are averaged over about 0.1 eV, so beside a steep edge they take in its tail.", "The rest of the states lies in shells that aren't named, such as most elements' outer s, or in no orbital, as between the atoms. Most metals' empty p shells aren't projected on, so their neighbours' counts and shares take in part of that weight.", "The empty d shell of Ca is projected on for the shares, and not for the counts.", "The d shells of Ca and La are wide enough to take in part of the neighbours' states, so their weight in the filled states and at the Fermi level can be too high.", "The f shell of La is empty in the free atom, so its count is mixed in from other states, and its weight in the filled states and at the Fermi level depends much on the projection."], "structure": {"cell": {"a": 4.117, "b": 4.014, "c": 10.804}, "sites": [["Ca", "2a", 0, 0, 0], ["La", "2b", 0.5, 0, 0.2775], ["Ni", "2a", 0, 0, 0.7031], ["Ni", "2b", 0.5, 0, 0.5854]], "relaxed_in": "r²SCAN", "starting_structure": "a calculated one, made by putting other elements into a structure from the Materials Project or the Crystallography Open Database and relaxing it with the learned potential PET-OMat"}, "values": {"filled_shells": {"La 5d": {"electrons_per_atom": 2.5, "centre_eV": -2.02, "lower_mark_eV": -3.5, "upper_mark_eV": -0.4}, "La 4f": {"electrons_per_atom": 0.2, "centre_eV": -1.52, "lower_mark_eV": -2.7, "upper_mark_eV": -0.3}, "Ni 3d": {"electrons_per_atom": 9.0, "centre_eV": -1.69, "lower_mark_eV": -2.5, "upper_mark_eV": -0.8}}, "states_at_the_fermi_level_per_eV_per_atom": 0.71, "mean_states_per_eV_per_atom_in_ranges_from_the_fermi_level": {"−1.5 to 0 eV": 1.59, "−0.3 to 0 eV": 0.69, "0 to 0.3 eV": 0.67, "0 to 1.5 eV": 0.94}, "shares_at_the_fermi_level_percent": {"Ni 3d": 31, "La 5d": 29, "Ca 3d": 10, "La 4f": 3, "the rest": 27}, "states_at_the_fermi_level_per_eV_per_atom_of_its_element": {"Ca 3d": 0.29, "La 5d": 0.83, "La 4f": 0.077, "Ni 3d": 0.45}}, "ground_state": {"method": "r²SCAN", "program": "our DFT code", "energy_above_hull_meV_per_atom": 40, "magnetic_order": "none"}, "notes_on_the_results": {"notes": ["Within 1.5 eV of the Fermi level the density of states, per eV and atom and averaged over about 0.1 eV, is highest (2.78) at −1.35 eV. It stays above half of that from −2.63 to −0.68 eV, which reaches beyond those 1.5 eV. Within 1.5 eV of the Fermi level it is lowest (0.42) at −0.35 eV."]}, "run_times": {"this_property": ["Our DFT code, r²SCAN single point with density of states, 2 runs (4 atoms, 900 k-points, 5,184-point k-mesh for the density of states): 30 s each on 16 vCPUs (AMD EPYC).", "Of these, the runs added for the analysis of the shells (methods run: r²SCAN) used 8.0 vCPU-minutes.", "Of these, the runs added for the analysis of the Fermi level (methods run: r²SCAN) used 8.0 vCPU-minutes.", "A calculation may also rest on runs that weren't added for it."]}}